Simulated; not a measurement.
{"formula": "BiSbAs2", "space_group": "R3m", "property": "one free layer's structure and bands, and the energy to peel it off the crystal", "method": {"name": "r²SCAN+rVV10", "program": "dft", "known_error": "In our tests its exfoliation energies lay within the wide scatter of measurements for three crystals and 35% under the one measurement for a fourth, the gaps of 11 monolayers were on average a fifth narrower than tunnelling spectra give on a substrate (which itself narrows them), and the ionisation energies of three dichalcogenides were within 0.15 eV of the usual values on a substrate, so that with the narrow gaps their affinities came out 0.4 to 0.6 eV too large, while wide-gap BN's ionisation energy was 1.5 eV too small."}, "notes": ["A layer's two faces differ, and the crystal's layers all point one way, so the free layer's energy includes that of the field across it, which the crystal lacks.", "The layer is polar, so its ionisation energies and affinities are for its lower face and then its upper one, by the heights in its structure.", "The layer's values leave out spin–orbit coupling, which can narrow a gap by up to about 1 eV, and move its edges, where they have Bi or Sb states.", "The layer was relaxed with about 14 Å of vacuum between its images, keeping its symmetry, and wasn't tested for distortions or unstable vibrations. Its cell is converged to about 0.3% by its stress, with any steps made between relaxations in fixed cells.", "The space group and the ground state are the bulk crystal's, as are the sizes of the errors in the later notes, though their warnings about the method hold for the layer too."], "caution": "Some of these results are doubtful; see the notes after them.", "structure": {"free_layer": {"layer_group_in_its_standard_setting": "p3m1", "cell": {"a": 3.992, "b": 3.992, "gamma": 120.0}, "columns": ["element", "x", "y", "height_Å"], "atoms": [["Bi", 0.0, 0.0, 2.615], ["Sb", 0.3333, 0.6667, -1.202], ["As", 0.0, 0.0, -2.615], ["As", 0.6667, 0.3333, 1.101]], "relaxed_in": "r²SCAN+rVV10"}, "bulk_crystal": {"cell": {"a": 4.019, "c": 24.152}, "sites": [["Bi", "3a", 0, 0, 0], ["Sb", "3a", 0, 0, 0.178], ["As", "3a", 0, 0, 0.6035], ["As", "3a", 0, 0, 0.7862]], "relaxed_in": "r²SCAN+rVV10", "starting_structure": "a calculated one from the Alexandria database"}}, "values": {"exfoliation_energy_meV_per_Å2": 31.2, "exfoliation_energy_meV_per_atom": 109, "exfoliation_energy_from_a_better_stacking_meV_per_Å2": 36.4, "layer_band_gap_eV": 0.07, "layer_gap_is_direct": false, "layer_least_direct_gap_eV": 0.52, "layer_valence_top_at": "a point 0.2 of the way from Γ to K", "layer_conduction_bottom_at": "Γ", "layer_ionisation_energy_eV": [4.57, 3.4], "layer_electron_affinity_eV": [4.5, 3.33], "layer_step_in_vacuum_level_eV": 1.17, "layer_magnetic_order": "none", "layer_thickness_between_outermost_nuclei_Å": 5.23, "layer_strain_when_freed_percent": -0.7, "layer_spacing_in_the_crystal_Å": 8.05, "shortest_contact_between_layers_Å": 3.7}, "ground_state": {"method": "r²SCAN+rVV10", "program": "dft", "energy_above_hull_meV_per_atom": 38, "magnetic_order": "none"}, "notes_on_the_results": {"notes": ["By an estimate from runs of rigid layers, the crystal would gain 5.2 meV/Å² by sliding its layers to another stacking.", "Where the edges lie is less sure than the gap, since other valleys may come close.", "The layer's gap in HSE06 isn't given, since that is set up only for a layer with a gap of its own whose two faces' vacuum levels differ by under 0.5 eV.", "In the DFT code's r²SCAN+rVV10, with no dipole correction, the layer's gap is none, or under 0.05 eV, with spin–orbit coupling and 0.07 eV without. Without the dipole correction, the field of the layer's images can move both these results, so neither can be set against the 0.07 eV that it has with that correction. The coupling may close that gap. The coupling may have inverted the bands, which wasn't tested.", "The gap with spin–orbit coupling isn't given as a value, since its run lacks a dipole correction.", "The shortest contact between the crystal's layers is Bi–As, which may be partly a chemical bond, unlike those in the van der Waals crystals of our tests.", "The remaining notes are on the crystal's structure and ground state.", "Another structure of this formula, one from Alexandria in space group Pm, lies 33 meV per atom below the crystal."]}, "run_times": {"this_property": ["r²SCAN+rVV10 single point, 8 runs (4 atoms): from 4 s (64 k-points, cell with vacuum) to 1.8 min (1,764 k-points) on 4 vCPUs, summing to 4.8 min.", "r²SCAN+rVV10 single point (4 atoms, 1,764 k-points): 22 s on 16 vCPUs (AMD EPYC).", "r²SCAN+rVV10 relaxation in a fixed cell, 3 runs (4 atoms, 196 k-points, cell with vacuum): from 10 s (5 steps) to 13 s (6 steps) on 4 vCPUs (AMD EPYC), summing to 33 s.", "r²SCAN+rVV10 single point with band energies, 11 runs (4 atoms, 64 k-points, cell with vacuum): from 6 s (bands at 19 k-points) to 28 s (bands at 72 k-points) on 4 vCPUs, summing to 2.3 min.", "r²SCAN+rVV10+SOC single point with band energies (4 atoms, 98 k-points, bands at 10 k-points, cell with vacuum): 5 s on 16 vCPUs (AMD EPYC).", "Together these used 38 vCPU-minutes."]}}